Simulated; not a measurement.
{"formula": "Be2SeS", "space_group": "I-42d", "property": "Raman spectrum", "method": {"name": "harmonic modes at Γ, from force constants, Born charges and Raman tensors by perturbation theory in r²SCAN, with Placzek's formula for a powder's areas at 532 nm and 300 K, off resonance", "program": "The DFT code, with our own scripts for the modes, their symmetries and their areas", "known_error": "In our tests on 40 insulators, half of 110 measured Raman lines were met within 1.4%, and nine in ten within 7%; the line of largest area was the one that is measured strongest in 8 of 10 crystals (whose spectra we took from memory), and no efficiency was set against a measured one."}, "notes": ["Strongest means of largest area. Widths aren't calculated, and a narrow line may stand taller.", "Polar modes are given at their transverse frequencies, with only the Raman area that is scattered within about 15 cm⁻¹ of those. Their longitudinal and oblique waves scatter at other frequencies, and are left out of the lines, the total and the shares.", "Stability away from Γ wasn't calculated.", "The remaining notes are on the crystal's structure and ground state.", "The gap in r²SCAN is typically 20 to 30% too narrow, by our tests."], "values": {"lines_allowed_by_symmetry": 13, "strongest_line_cm-1": 551, "strongest_line_percent_of_area": 35, "strongest_line_efficiency_1e-9_per_cm_per_sr": 110, "total_efficiency_1e-9_per_cm_per_sr": 310, "lines": [{"frequency_cm-1": 167, "symmetry": "E", "area_percent_of_strongest": 2, "kinetic_energy_and_motion": "Se 87%"}, {"frequency_cm-1": 193, "symmetry": "B1", "area_percent_of_strongest": 2, "kinetic_energy_and_motion": "Se 91%"}, {"frequency_cm-1": 224, "symmetry": "B2", "area_percent_of_strongest": "<1", "kinetic_energy_and_motion": "S 56%, Se 33%"}, {"frequency_cm-1": 244, "symmetry": "E", "area_percent_of_strongest": 3, "kinetic_energy_and_motion": "S 56%, Se 26%, Be 18%"}, {"frequency_cm-1": 283, "symmetry": "E", "area_percent_of_strongest": "<1", "kinetic_energy_and_motion": "S 78%"}, {"frequency_cm-1": 329, "symmetry": "B1", "area_percent_of_strongest": "<1", "kinetic_energy_and_motion": "S 88%"}, {"frequency_cm-1": 462, "symmetry": "E", "area_percent_of_strongest": 16, "kinetic_energy_and_motion": "Be 91%; stretches Be–Se"}, {"frequency_cm-1": 485, "symmetry": "E", "area_percent_of_strongest": 23, "kinetic_energy_and_motion": "Be 81%, S 17%; stretches Be–S"}, {"frequency_cm-1": 505, "symmetry": "B2", "area_percent_of_strongest": 22, "kinetic_energy_and_motion": "Be 95%; stretches Be–Se"}, {"frequency_cm-1": 510, "symmetry": "B1", "area_percent_of_strongest": 6, "kinetic_energy_and_motion": "Be 92%; stretches Be–Se and Be–S"}, {"frequency_cm-1": 535, "symmetry": "E", "area_percent_of_strongest": 76, "kinetic_energy_and_motion": "Be 80%, S 18%; stretches Be–S"}, {"frequency_cm-1": 535, "symmetry": "B2", "area_percent_of_strongest": 37, "kinetic_energy_and_motion": "Be 80%, S 18%; stretches Be–S"}, {"frequency_cm-1": 551, "symmetry": "A1", "area_percent_of_strongest": 100, "kinetic_energy_and_motion": "Be 100%; stretches Be–Se and Be–S"}], "optical_modes_by_where_symmetry_allows_them": {"Raman": "A1 + 3B1", "Raman and infrared": "3B2 + 6E", "neither Raman nor infrared": "2A2"}, "mean_electronic_permittivity": 5.29}, "structure": {"cell": {"a": 5.015, "c": 10.022}, "sites": [["Be", "8d", 0.268, 0.25, 0.125], ["Se", "4a", 0, 0, 0], ["S", "4b", 0, 0, 0.5]], "relaxed_in": "r²SCAN", "starting_structure": "a calculated one from the Alexandria database"}, "ground_state": {"method": "r²SCAN", "program": "dft", "energy_above_hull_meV_per_atom": 10, "magnetic_order": "none"}, "run_times": {"this_property": ["r²SCAN DFPT Γ-point phonons, permittivity and Born charges with their ground state (8 atoms, 75 k-points, 75-point k-mesh for the density and further k-points of its own for the field's response): 25 s on 4 vCPUs (AMD EPYC).", "r²SCAN DFPT Raman tensors and χ⁽²⁾ with their ground state (8 atoms, 3×3×3 k-mesh, 7×7×7 k-mesh for the density and further k-points of its own for the field's response): 26 s on 16 vCPUs (AMD EPYC).", "Together these used 8.6 vCPU-minutes."]}}